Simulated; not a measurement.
{"formula": "La2NBr2F", "space_group": "Ibam", "property": "Bader charges", "method": {"name": "r²SCAN, with Bader's analysis of the density", "program": "our DFT code", "known_error": "In our tests on over 100 crystals, our DFT code's and VASP's mean charges of an element differed by 0.01 e in the median, and by about 0.3 e at most, in perchlorates, where our DFT code's match a calculation with all the electrons."}, "notes": ["A Bader charge is not an oxidation state: in a salt it's usually smaller, and in an alloy it also counts how the atoms share the space.", "Our own script averages the atoms' charges, and gives any maximum of the density on a bond between two like atoms of a non-metal or metalloid to those atoms.", "The remaining notes are on the crystal's structure and ground state.", "The gap of a halide in r²SCAN is typically 25 to 35% too narrow, by our tests."], "values": {"mean_charges_e": {"La": 2.01, "N": -1.65, "Br": -0.76, "F": -0.84}, "mean_basin_volumes_Å3": {"La": 20.4, "N": 14.4, "Br": 32.8, "F": 13.0}}, "structure": {"cell": {"a": 6.016, "b": 14.862, "c": 5.983}, "sites": [["La", "8j", 0.2154, 0.0838, 0], ["N", "4a", 0, 0, 0.25], ["Br", "8j", 0.2323, 0.3193, 0], ["F", "4b", 0.5, 0, 0.25]], "relaxed_in": "r²SCAN", "starting_structure": "a calculated one, made by putting other elements into a structure from the Materials Project or the Crystallography Open Database and relaxing it with the learned potential PET-OMat"}, "ground_state": {"method": "r²SCAN", "program": "our DFT code", "energy_above_hull_meV_per_atom": 0, "magnetic_order": "none"}, "run_times": {"this_property": ["Our DFT code, r²SCAN single point with Bader charges (12 atoms, 147 k-points): 13 s on 4 vCPUs (AMD EPYC)."]}}